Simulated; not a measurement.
{"formula": "RbWCl6", "space_group": "C2/c", "property": "a calculation that gave no result", "of": {"calculation": "magnetocrystalline anisotropy", "settings": {"functional": "r2SCAN", "self-consistent": false}}, "method": {"name": "magnetocrystalline anisotropy, for the crystal as relaxed in r²SCAN+U+rVV10 (U = 3 eV on W)", "program": "dft"}, "notes": ["The remaining notes are on the crystal's structure and ground state.", "The magnetic orders were compared without spin–orbit coupling, which is strong on W, and can change which is lowest.", "r²SCAN+U+rVV10 can choose the wrong magnetic order, or give one to a crystal that really has none.", "A U can give moments to a compound with one d electron that really has none, as it does the metal SrVO₃, and VO₂, whose ions really pair."], "caution": "The crystal's structure or ground state is in some doubt; see the notes after the results.", "structure": {"cell": {"a": 11.672, "b": 6.167, "c": 11.938, "beta": 101.61}, "sites": [["Rb", "4e", 0, 0.0956, 0.25], ["W", "4c", 0.25, 0.25, 0], ["Cl", "8f", 0.0783, 0.4003, 0.8962], ["Cl", "8f", 0.1475, 0.0613, 0.535], ["Cl", "8f", 0.2126, 0.4101, 0.1678]], "relaxed_in": "r²SCAN+U+rVV10 (U = 3 eV on W)", "starting_structure": "a calculated one from the Materials Project"}, "ground_state": {"method": "r²SCAN+U+rVV10", "program": "dft", "energy_above_hull_meV_per_atom": 0, "magnetic_order": "antiferromagnetic", "kind_of_order_is_decided_in_this_method": false}, "notes_on_the_results": {"notes": ["The anisotropy is not settled, since second variation couldn't be solved, and self-consistent runs alone aren't made for an order of so low a symmetry. The finest k-mesh has 50 points, with a smearing of 0.05 eV.", "The remaining notes are on the crystal's structure and ground state.", "The magnetic order is undecided, since the lowest states are too close to rank with confidence.", "The gap depends on the order: in r²SCAN+U+rVV10 and on the same k-points, another state, with a net moment of 1.0 μB per formula unit, has a gap that is 0.16 eV narrower.", "The gap in r²SCAN+U+rVV10 may be too narrow, but a U on Mo or W can also open a gap in a crystal that is really a metal."]}, "run_times": {"this_calculation": ["r²SCAN single point with force-theorem magnetic anisotropy, stopped by an error (16 atoms, 24 k-points, spin-polarised): 22 s on 16 vCPUs (AMD EPYC).", "r²SCAN single point, 2 runs (16 atoms, spin-polarised): 12 s (24 k-points) and 49 s (50 k-points) on 16 vCPUs.", "pymatgen, Ewald sums of magnetic dipoles: 1 s on 4 vCPUs (AMD EPYC).", "Together these used 22 vCPU-minutes."]}}